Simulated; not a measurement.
{"formula": "ScTiCu4GaAl", "space_group": "P4/mmm", "property": "plasma frequency and Fermi velocity", "method": {"name": "r²SCAN", "program": "The DFT code and BoltzTraP2 26.3.1", "known_error": "In our tests on 28 metals, its plasma frequencies missed the measured ones by 13% in the median and were mostly too high, most of all in the magnets Fe and FeSn, at 1.7 and 2.6 times the measured."}, "notes": ["BoltzTraP2 interpolated the bands from 180 irreducible k-points. The sums over the Fermi surface are at 300 K, without spin–orbit coupling. The plasma frequency is Drude's, unscreened. All electrons are taken to have one mean free path λ, which isn't calculated. Correlations that make electrons heavier are left out."], "structure": {"cell": {"a": 4.268, "c": 6.097}, "sites": [["Sc", "1a", 0, 0, 0], ["Ti", "1d", 0.5, 0.5, 0.5], ["Cu", "4i", 0, 0.5, 0.2637], ["Ga", "1c", 0.5, 0.5, 0], ["Al", "1b", 0, 0, 0.5]], "relaxed_in": "r²SCAN", "starting_structure": "a calculated one from the Open Quantum Materials Database"}, "values": {"plasma_frequency_eV": 4.3, "rms_fermi_velocity_1e5_m_per_s": 6.31, "resistivity_times_mean_free_path_1e-16_ohm_m2": 17.1, "lowest_plasma_frequency_eV": 4.29, "highest_plasma_frequency_eV": 4.34, "resistivity_times_mean_free_path_along_best_axis_1e-16_ohm_m2": 17.0, "resistivity_times_mean_free_path_along_worst_axis_1e-16_ohm_m2": 17.5}, "ground_state": {"method": "r²SCAN", "program": "dft", "energy_above_hull_meV_per_atom": 7, "magnetic_order": "none"}, "notes_on_the_results": {"notes": ["The plasma frequency is 4.29 eV in the ab plane and 4.34 along c, with a root mean square of 4.30. On their own k-mesh, these sums have 0.25 states per eV and atom at the Fermi level.", "The resistivity times λ is 17.0 × 10⁻¹⁶ Ω m² in the ab plane and 17.5 along c, with a harmonic mean of 17.1."]}, "run_times": {"this_property": ["r²SCAN single point with band energies, 2 runs (8 atoms, 392 k-points): 12 s (bands at 75 k-points) and 13 s (bands at 180 k-points) on 4 vCPUs (AMD EPYC).", "r²SCAN single point with band energies (8 atoms, 392 k-points, bands at 320 k-points): 12 s on 16 vCPUs (AMD EPYC).", "BoltzTraP2, band interpolation and Boltzmann transport, 2 runs (8 atoms, 4 bands): 7 s (180 irreducible k-points) and 8 s (75 irreducible k-points) on 4 vCPUs (AMD EPYC).", "Together these used 5.9 vCPU-minutes."]}}